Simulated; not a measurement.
{"formula": "Zn2Si2AsP3", "space_group": "C2", "property": "point defect", "of": {"defect": "Ho on Zn's site"}, "method": {"name": "r²SCAN supercell at one k-point, searched from several starting structures in PBEsol, corrected for its size, and set against HSE06's band edges, with the 4f electrons of Ho held in the core, as many as Ho³⁺ has", "program": "VASP 6.6.1, with our DFT code for the band edges and the permittivity, and pydefect 0.10.1 for the correction", "known_error": "This sort of defect wasn't checked systematically, but donors' levels deeper than 0.1 eV were 0.4 eV from measured ones on average, and anion vacancies' 0.6 eV; any level at which the 4f shell of Ho gains or loses an electron is missing, and so is any charge that needs one; formation energies were 0.5 eV off for Schottky and Frenkel pairs, nearly all in halides, and a like calculation of neutral oxygen vacancies was 0.8 eV off."}, "notes": ["Charges from +1 to −3 were calculated, in a supercell of 48 atoms whose images lie 10.1 Å apart. There, at one k-point, VASP relaxed 20 defect structures with PBEsol, and then, with r²SCAN, the best at each charge that the defect held. A relaxation stops, often at its first step in the second functional, once it is predicted to gain under 4 meV more in the first or 8 meV in the second, and that gain is counted. One that runs out of steps may have up to 50 meV left. The size correction (after Kumagai and Oba) uses a static permittivity of 11.5 to 11.6 by axis.", "The 4f electrons of Ho are held in the core, so any band edge, level or trapping that they would bring is left out.", "The remaining notes are on the crystal's structure and ground state.", "The gap in r²SCAN is typically 20 to 30% too narrow, by our tests."], "caution": "Some of these results are doubtful; see the notes after them.", "values": {"host_band_gap_eV": 1.9, "stable_charges": [1, 0], "transition_levels": [{"charges": "+1/0", "above_valence_band_eV": 1.75, "below_conduction_band_eV": 0.15}], "formation_energy_with_fermi_level_at_valence_band_top_eV": {"+1": 1.52, "0": 3.27, "-1": 5.25, "-2": 7.82}, "formation_energy_with_fermi_level_in_mid_gap_eV": 2.47, "growth_for_these_energies": {"favours_the_defect": "most", "chemical_potentials_from_elements_at_0_K_eV": {"Ho": -3.37, "Zn": -0.62}, "in_equilibrium_with": ["solid ZnSiP₂ from the Materials Project", "solid HoAs from the Materials Project", "solid SiAs (structure by analogy)"]}, "unpaired_electrons_outside_4f_shells": {"+1": 0, "0": 1}}, "structure": {"cell": {"a": 11.867, "b": 5.424, "c": 5.443, "beta": 116.99}, "sites": [["Zn", "4c", 0.1287, 0, 0.8704], ["Si", "4c", 0.1269, 0.5136, 0.3824], ["As", "2a", 0, 0.2698, 0], ["P", "2b", 0, 0.7427, 0.5], ["P", "4c", 0.2499, 0.7595, 0.268]], "relaxed_in": "r²SCAN", "starting_structure": "a calculated one from the Materials Project"}, "ground_state": {"method": "r²SCAN", "program": "our DFT code", "energy_above_hull_meV_per_atom": 4, "magnetic_order": "none"}, "notes_on_the_results": {"notes": ["Aligned by the mean electrostatic potential, HSE06's valence-band top lies 0.30 eV below r²SCAN's, and its conduction-band bottom 0.10 eV above r²SCAN's, whose gap is 1.50 eV with the supercell's settings. Unless it is said below, a deep level stays put while those edges move, so its depth changes by that edge's shift.", "No negative state was found to be stable in the gap (though the crossing (0/−1) lies only 0.08 eV inside the conduction band).", "At a charge of +1, it has 3 P at 2.61 Å and 1 As at 2.73 Å, where Zn had 3 P at 2.37 Å and 1 As at 2.44 Å. At a charge of 0, with one unpaired electron and 44% of the atoms' spin on one Ho, it has 3 P at 2.59 to 2.63 Å, 1 As at 2.96 Å and 1 Si at 3.10 Å, where Zn had 3 P at 2.37 Å and 1 As at 2.44 Å, and lies 0.7 Å off the site.", "These energies put the crystal 4 meV per atom above its competing phases, which is within the functional's error, so the chemical potentials are those at which those phases coexist.", "With the Fermi level at the valence-band top, the formation energy is 10.14 eV at a charge of −3. By these runs that charge is never stable, and in a larger cell the defect may not keep it.", "At a charge of −2, where it isn't stable, the last carriers may be the band's own, which only so small a cell holds near the defect. Only the nearest neighbours are listed, so longer bonds may be left out."]}, "run_times": {"this_property": ["Our DFT code, r²SCAN single point (8 atoms, 60 k-points): 5 s on 4 vCPUs (Intel Xeon).", "Our DFT code, HSE06 single point with band energies (8 atoms, 5×5×5 k-mesh, bands at 3 k-points): 59 s on 16 vCPUs (Intel Xeon).", "Our DFT code, r²SCAN single point with band energies (8 atoms, 128 k-points, bands at 4 k-points): 8 s on 4 vCPUs (Intel Xeon).", "Our DFT code, r²SCAN DFPT Γ-point phonons, permittivity and Born charges with their ground state (8 atoms, 128 k-points, 320-point k-mesh for the field's response in a reduced basis): 3.0 min on 16 vCPUs (Intel Xeon).", "pydefect, finite-size charge corrections, 21 runs: 1 to 3 s each on 4 vCPUs, summing to 44 s.", "Its runs, timed or not, include those on the perfect crystal, and any on an element, but not those behind its hull of competing phases."]}}